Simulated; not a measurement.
{"formula": "Ni2TiGa", "space_group": "Fm-3m", "property": "magnetic order and moments", "units": {"net spin moment": "μB per formula unit", "spin moment of Ni": "μB", "spin moment of Ti": "μB"}, "notes": ["An atom's calculated moment is the spin within a sphere whose radius is about 0.4 of its shortest bond. That isn't what is measured: in an ionic crystal it leaves out part of the ion's spin, a tenth in one test. So no difference from a measured moment is worked out.", "The measured volume is a single paper's, mostly at room temperature, and other papers' can differ from it by 1 or 2%.", "A ground state's magnetic order is among collinear orders.", "A ground state's net spin moment is of the spins alone.", "A ground state's spin moment of Ni is of the spin within an atomic sphere.", "A ground state's spin moment of Ti is of the spin within an atomic sphere.", "A hybrid's magnetic order is among a few collinear orders from r²SCAN's search.", "The starting structure is a measured one from the Crystallography Open Database, with 4 atoms in the primitive cell.", "Each ground state has the lowest of a few collinear magnetic orders, which needn't be the real crystal's.", "A method without structure_from relaxed the crystal itself. Its time sums all of its runs on this crystal, with any search of magnetic orders. A method with structure_from starts from that ground state, whose runs its time leaves out, and so does one with relaxed_again_from, which then relaxes the crystal by its own method. Runs on elements and free atoms, which many crystals share, are mostly left out too. Machines differ, so like runs' times can differ severalfold. K-points are counted before symmetry."], "calculated": {"the local density approximation": [{"method": "LDA", "program": "our DFT code", "values": {"magnetic order": "none", "net spin moment": 0.0, "spin moment of Ni": 0.0, "spin moment of Ti": 0.0}, "volume_above_measured_percent": -6.6, "vCPU_hours": 0.11, "longest_run": "Our DFT code, LDA single point (8 atoms, 432 k-points, spin-polarised, light settings): 9 s on 4 vCPUs (AMD EPYC)"}], "GGAs": [{"method": "AM05", "program": "VASP 6.6.1", "values": {"magnetic order": "none", "net spin moment": 0.0, "spin moment of Ni": 0.0, "spin moment of Ti": 0.0}, "volume_above_measured_percent": -3.6}, {"method": "BLYP", "program": "our DFT code", "values": {"magnetic order": "none", "net spin moment": 0.0, "spin moment of Ni": 0.0, "spin moment of Ti": 0.0}, "volume_above_measured_percent": 5.1, "vCPU_hours": 0.12, "longest_run": "Our DFT code, BLYP single point (8 atoms, 432 k-points, spin-polarised, light settings): 12 s on 4 vCPUs (AMD EPYC)"}, {"method": "PBE", "program": "VASP 6.6.1", "values": {"magnetic order": "none", "net spin moment": 0.0, "spin moment of Ni": 0.0, "spin moment of Ti": 0.0}, "volume_above_measured_percent": 0.8}, {"method": "PBE", "program": "our DFT code", "values": {"magnetic order": "none", "net spin moment": 0.0, "spin moment of Ni": 0.0, "spin moment of Ti": 0.0}, "volume_above_measured_percent": 0.7, "vCPU_hours": 0.12, "longest_run": "Our DFT code, PBE relaxation (4 atoms, 16×16×16 k-mesh, 4 steps): 10 s on 4 vCPUs (Intel Xeon)"}, {"method": "PBEsol", "program": "our DFT code", "values": {"magnetic order": "none", "net spin moment": 0.0, "spin moment of Ni": 0.0, "spin moment of Ti": 0.0}, "volume_above_measured_percent": -3.5, "vCPU_hours": 0.12, "longest_run": "Our DFT code, PBEsol relaxation (4 atoms, 16×16×16 k-mesh, 4 steps): 10 s on 4 vCPUs (Intel Xeon)"}, {"method": "PBEsol", "program": "VASP 6.6.1", "values": {"magnetic order": "none", "net spin moment": 0.0, "spin moment of Ni": 0.0, "spin moment of Ti": 0.0}, "volume_above_measured_percent": -3.4}, {"method": "revPBE", "program": "our DFT code", "values": {"magnetic order": "none", "net spin moment": 0.0, "spin moment of Ni": 0.0, "spin moment of Ti": 0.0}, "volume_above_measured_percent": 2.7, "vCPU_hours": 0.13, "longest_run": "Our DFT code, revPBE single point (8 atoms, 432 k-points, spin-polarised, light settings): 12 s on 4 vCPUs (Intel Xeon)"}, {"method": "RPBE", "program": "our DFT code", "values": {"magnetic order": "none", "net spin moment": 0.0, "spin moment of Ni": 0.0, "spin moment of Ti": 0.0}, "volume_above_measured_percent": 3.4, "vCPU_hours": 0.12, "longest_run": "Our DFT code, RPBE single point (8 atoms, 432 k-points, spin-polarised, light settings): 10 s on 4 vCPUs (Intel Xeon)"}], "GGAs with dispersion forces": [{"method": "BEEF-vdW", "program": "VASP 6.6.1", "values": {"magnetic order": "none", "net spin moment": 0.0, "spin moment of Ni": 0.0, "spin moment of Ti": 0.0}, "volume_above_measured_percent": 2.0}, {"method": "optB86b-vdW", "program": "VASP 6.6.1", "values": {"magnetic order": "none", "net spin moment": 0.0, "spin moment of Ni": 0.0, "spin moment of Ti": 0.0}, "volume_above_measured_percent": -1.5}, {"method": "optB88-vdW", "program": "VASP 6.6.1", "values": {"magnetic order": "none", "net spin moment": 0.0, "spin moment of Ni": 0.0, "spin moment of Ti": 0.0}, "volume_above_measured_percent": 0.2}, {"method": "PBE+D3", "program": "our DFT code", "values": {"magnetic order": "none", "net spin moment": 0.0, "spin moment of Ni": 0.0, "spin moment of Ti": 0.0}, "volume_above_measured_percent": -3.1, "vCPU_hours": 0.12, "longest_run": "Our DFT code, PBE+D3 single point (8 atoms, 432 k-points, spin-polarised, light settings): 11 s on 4 vCPUs (Intel Xeon)"}, {"method": "rev-vdW-DF2", "program": "VASP 6.6.1", "values": {"magnetic order": "none", "net spin moment": 0.0, "spin moment of Ni": 0.0, "spin moment of Ti": 0.0}, "volume_above_measured_percent": -1.2}, {"method": "revPBE+D3", "program": "our DFT code", "values": {"magnetic order": "none", "net spin moment": 0.0, "spin moment of Ni": 0.0, "spin moment of Ti": 0.0}, "volume_above_measured_percent": -4.7, "vCPU_hours": 0.12, "longest_run": "Our DFT code, revPBE+D3 single point (8 atoms, 432 k-points, spin-polarised, light settings): 9 s on 4 vCPUs (AMD EPYC)"}, {"method": "rVV10", "program": "VASP 6.6.1", "values": {"magnetic order": "none", "net spin moment": 0.0, "spin moment of Ni": 0.0, "spin moment of Ti": 0.0}, "volume_above_measured_percent": 2.0}, {"method": "vdW-DF-cx", "program": "VASP 6.6.1", "values": {"magnetic order": "none", "net spin moment": 0.0, "spin moment of Ni": 0.0, "spin moment of Ti": 0.0}, "volume_above_measured_percent": -2.8}, {"method": "vdW-DF2", "program": "VASP 6.6.1", "values": {"magnetic order": "none", "net spin moment": 0.0, "spin moment of Ni": 0.0, "spin moment of Ti": 0.0}, "volume_above_measured_percent": 7.8}, {"method": "vdW-DF3-opt2", "program": "VASP 6.6.1", "values": {"magnetic order": "none", "net spin moment": 0.0, "spin moment of Ni": 0.0, "spin moment of Ti": 0.0}, "volume_above_measured_percent": -1.5}], "meta-GGAs": [{"method": "LAK", "program": "VASP 6.6.1", "qualified_as": {"net spin moment": "in its own antiferromagnetic order"}, "values": {"magnetic order": "antiferromagnetic", "net spin moment": 0.0, "spin moment of Ni": 0.53, "spin moment of Ti": 0.04}, "volume_above_measured_percent": 2.3}, {"method": "MS2", "program": "VASP 6.6.1", "values": {"magnetic order": "none", "net spin moment": 0.0, "spin moment of Ni": 0.0, "spin moment of Ti": 0.0}, "volume_above_measured_percent": -3.0}, {"method": "OFR2", "program": "VASP 6.6.1", "values": {"magnetic order": "none", "net spin moment": 0.0, "spin moment of Ni": 0.0, "spin moment of Ti": 0.0}, "volume_above_measured_percent": -3.2}, {"method": "revTPSS", "program": "VASP 6.6.1", "values": {"magnetic order": "none", "net spin moment": 0.0, "spin moment of Ni": 0.0, "spin moment of Ti": 0.0}, "volume_above_measured_percent": -3.5}, {"method": "r²SCAN", "program": "our DFT code", "values": {"magnetic order": "none", "net spin moment": 0.0, "spin moment of Ni": 0.0, "spin moment of Ti": 0.0}, "volume_above_measured_percent": -2.4, "vCPU_hours": 0.15, "longest_run": "Our DFT code, r²SCAN single point (8 atoms, 432 k-points, spin-polarised, light settings): 14 s on 4 vCPUs (Intel Xeon)"}, {"method": "r²SCAN", "program": "VASP 6.6.1", "values": {"magnetic order": "none", "net spin moment": 0.0, "spin moment of Ni": 0.0, "spin moment of Ti": 0.0}, "volume_above_measured_percent": -2.5}, {"method": "r²SCAN", "program": "ABINIT 10.8.3", "values": {"magnetic order": "none", "net spin moment": 0.0, "spin moment of Ni": 0.0, "spin moment of Ti": 0.0}, "volume_above_measured_percent": -1.8}, {"method": "r²SCAN+D3", "program": "our DFT code", "values": {"magnetic order": "none", "net spin moment": 0.0, "spin moment of Ni": 0.0, "spin moment of Ti": 0.0}, "volume_above_measured_percent": -4.0, "vCPU_hours": 0.16, "longest_run": "Our DFT code, r²SCAN+D3 single point (8 atoms, 432 k-points, spin-polarised, light settings): 14 s on 4 vCPUs (Intel Xeon)"}, {"method": "r²SCAN+D4", "program": "our DFT code", "values": {"magnetic order": "none", "net spin moment": 0.0, "spin moment of Ni": 0.0, "spin moment of Ti": 0.0}, "volume_above_measured_percent": -3.2, "vCPU_hours": 0.14, "longest_run": "Our DFT code, r²SCAN+D4 single point (8 atoms, 432 k-points, spin-polarised, light settings): 12 s on 4 vCPUs (Intel Xeon)"}, {"method": "r²SCAN+rVV10", "program": "our DFT code", "values": {"magnetic order": "none", "net spin moment": 0.0, "spin moment of Ni": 0.0, "spin moment of Ti": 0.0}, "volume_above_measured_percent": -3.3, "vCPU_hours": 0.17, "longest_run": "Our DFT code, r²SCAN+rVV10 single point (8 atoms, 432 k-points, spin-polarised, light settings): 12 s on 4 vCPUs (AMD EPYC)"}, {"method": "r²SCAN-L", "program": "VASP 6.6.1", "values": {"magnetic order": "none", "net spin moment": 0.0, "spin moment of Ni": 0.0, "spin moment of Ti": 0.0}, "volume_above_measured_percent": -0.8}], "hybrid functionals": [{"method": "B3LYP", "program": "our DFT code", "qualified_as": {"magnetic order": "its energy against the other sort of order wasn't established"}, "values": {"magnetic order": "ferromagnetic", "net spin moment": 0.69, "spin moment of Ni": 0.2, "spin moment of Ti": 0.21}, "volume_above_measured_percent": 1.3, "vCPU_hours": 2.8, "longest_run": "Our DFT code, B3LYP relaxation (4 atoms, 432 k-points, spin-polarised, 6 steps): 5.0 min on 16 vCPUs (Intel Xeon)"}, {"method": "HSE06", "program": "our DFT code", "qualified_as": {"magnetic order": "its energy against the other sort of order wasn't established"}, "values": {"magnetic order": "ferromagnetic", "net spin moment": 0.68, "spin moment of Ni": 0.22, "spin moment of Ti": 0.18}, "volume_above_measured_percent": -2.3, "vCPU_hours": 1.6, "longest_run": "Our DFT code, HSE06 relaxation (4 atoms, 432 k-points, spin-polarised, 3 steps): 82 s on 16 vCPUs (AMD EPYC)"}, {"method": "HSE06+D3", "program": "our DFT code", "qualified_as": {"magnetic order": "its energy against the other sort of order wasn't established"}, "values": {"magnetic order": "ferromagnetic", "net spin moment": 0.67, "spin moment of Ni": 0.22, "spin moment of Ti": 0.18}, "volume_above_measured_percent": -6.8, "vCPU_hours": 3.7, "longest_run": "Our DFT code, HSE06+D3 relaxation (4 atoms, 432 k-points, spin-polarised, 5 steps): 7.5 min on 16 vCPUs (Intel Xeon)"}, {"method": "HSEsol", "program": "our DFT code", "qualified_as": {"magnetic order": "its energy against the other sort of order wasn't established"}, "values": {"magnetic order": "ferromagnetic", "net spin moment": 0.67, "spin moment of Ni": 0.22, "spin moment of Ti": 0.17}, "volume_above_measured_percent": -5.0, "vCPU_hours": 1.9, "longest_run": "Our DFT code, HSEsol relaxation (4 atoms, 432 k-points, spin-polarised, 4 steps): 3.0 min on 16 vCPUs (AMD EPYC)"}, {"method": "PBE0", "program": "our DFT code", "qualified_as": {"magnetic order": "its energy against the other sort of order wasn't established"}, "values": {"magnetic order": "ferromagnetic", "net spin moment": 0.69, "spin moment of Ni": 0.22, "spin moment of Ti": 0.19}, "volume_above_measured_percent": -2.4, "vCPU_hours": 1.6, "longest_run": "Our DFT code, PBE0 relaxation (4 atoms, 432 k-points, spin-polarised, 2 steps): 85 s on 16 vCPUs (AMD EPYC)"}, {"method": "r²SCAN0", "program": "our DFT code", "qualified_as": {"magnetic order": "its energy against the other sort of order wasn't established"}, "values": {"magnetic order": "ferromagnetic", "net spin moment": 1.1, "spin moment of Ni": 0.37, "spin moment of Ti": 0.3}, "volume_above_measured_percent": -3.8, "vCPU_hours": 3.6, "longest_run": "Our DFT code, r²SCAN0 relaxation (4 atoms, 432 k-points, spin-polarised, 4 steps): 4.3 min on 16 vCPUs (AMD EPYC)"}, {"method": "r²SCANh", "program": "our DFT code", "qualified_as": {"magnetic order": "its energy against the other sort of order wasn't established"}, "values": {"magnetic order": "ferromagnetic", "net spin moment": 0.68, "spin moment of Ni": 0.23, "spin moment of Ti": 0.17}, "volume_above_measured_percent": -3.1, "vCPU_hours": 2.3, "longest_run": "Our DFT code, r²SCANh relaxation (4 atoms, 432 k-points, spin-polarised, 4 steps): 5.6 min on 16 vCPUs (AMD EPYC)"}]}, "without_a_value": [{"methods": ["SCAN in VASP"], "why": "Our set-up doesn't run it."}, {"methods": ["PBE+U in our DFT code"], "why": "Our set-up doesn't run it: PBE+U's Hubbard U and elements' energies were fitted to oxides, and don't hold in an alloy."}]}